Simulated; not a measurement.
{"property": "formation energy and charge levels of a defect in a 2D semiconductor or insulator", "host": "monolayer SnO (litharge type)", "formula": "SnO", "defect": "B on a site of O", "symbol": "B_O", "series": ["Atoms on a site of O, in monolayer SnO, with what is put in changing", "Monolayers with B on the site of an anion, with the host changing"], "method": "Plane-wave PAW DFT in our DFT code, on a free-standing monolayer that repeats only in its plane, with no symmetry and no vibrations. r²SCAN+rVV10 made 96 rough relaxations in a cell of 64 sites at one k-point, from different sites, remade bonds, random moves and net spins, and from the lowest neutral shapes among 120 relaxations in a learned potential. The search had no starts from the learned potential PET-MAD. In 3,051 other cases its starts gave a neutral form over 0.1 eV (4% of a typical gap) below the other first starts' in 1.0%, and such a form of another defect in 2.4%. That test covered only neutral states. r²SCAN+rVV10 relaxed the lowest few at each charge in the main cell of 100 sites at Γ, and HSE06, which has no dispersion here, relaxed the lowest few of those, and each charge's shape at the next. r²SCAN+rVV10 also tried HSE06's lowest. rev-vdW-DF2 relaxed only r²SCAN+rVV10's lowest, or failing that HSE06's. Each of these three functionals has its own lattice, which is held. Forces were brought under 0.025 eV/Å. The charges from −2 to +2 were tried. The screened hybrid is a single point on HSE06's structure. It is r²SCAN with a share of exact exchange that follows the sheet's calculated screening, from 21% at short range to 100% at long range. Spin–orbit coupling is only in the values that name it, which are single points with any moment along the normal. Each listed charge's lowest state in the main cell was tested by our DFT code's search for lower electronic states. A charged cell is corrected to a lone defect by our own form of the dielectric-slab correction (after Komsa and others, Phys. Rev. X 4, 031044), with r²SCAN+rVV10's static polarisabilities and the far atoms' potentials.", "lab_check_and_known_error": "This kind missed its lab check for levels, sites and ionisation energies, and passed it for the type of doping. The levels were measured by tunnelling in Mo and W dichalcogenides on substrates, while these sheets are free, and are themselves uncertain by 0.1 to 0.35 eV. With spin–orbit shifts added, HSE06's one-electron levels missed 21 measured depths by 0.30 eV on average (14% of the gap, against a mark of 10%), mostly by being shallower, and ordered 87% of clearly different pairs rightly. Its charge transition levels missed 12 by 0.29 eV (15%), the screened hybrid's by 0.27 (14%), and both ordered only 55% rightly. HSE06 had the measured type of doping in 24 of 26 cases, and the site, shape or spin in 10 of 14, some of them measured on thicker crystals, and two hosts' ionisation energies missed by 3% on average. Before doubtful measurements were set aside those were 25 of 29, 10 of 15 and, for three hosts, 6%. No formation energy was checked against a measurement. In r²SCAN+rVV10, and mostly in Mo and W dichalcogenides, a cell about twice as large moved formation energies and levels by 0.02 eV on average (under 1% of the mean energy or gap), though a shallow carrier's can move by 0.2. In that functional VASP repeated 49 formation energies to 0.02 eV on average (0.7% of their mean size), and 99 levels to under 0.01 eV (0.3% of the gap). In 59 cases from across this kind, a search with three times the starts found an HSE06 state that was over 0.1 eV lower (4% of a typical gap) at 10 of 195 charges, by up to 0.85 eV, though at none in a Mo or W dichalcogenide.", "definitions": "A defect counts as named while its guests stay near their sites and no other atom leaves its own by most of a bond. Other defects of the same atoms, such as swaps, weren't searched in full. Charge transition levels are thermodynamic, between the lowest shapes and spins found at each charge, and include the weakly screened energy of charging a sheet in vacuum. Of the band gaps, only the screened hybrid's and G₀W₀'s have that energy too, so a level just beyond another method's edge (a negative depth) can be inside a free sheet's gap. The screened hybrid's depths can be a few tenths of an eV too large, as its gap is mostly wider than G₀W₀'s and lacks spin–orbit coupling. A substrate or a dielectric would narrow the gap, and make donors and acceptors shallower. A carrier spreads over the cell if its mean weight on the outer half of the atoms is over 60% of that on all. A charge that is only such a carrier isn't counted, and a method that doesn't hold a charge has no value for its levels. A defect that is positive at mid-gap acts as a donor, and one that is negative as an acceptor, while a neutral one may still be a deep trap. There two charges are given where a level lies within 0.1 eV, and a neutral defect's spread carrier counts as given up. The screening length is 2π times the in-plane polarisability. One-electron levels are Kohn–Sham eigenvalues above that method's valence band, aligned by the far atoms with no charge correction. They're among the ten bands on either side of the last filled one, less those that spread over the cell. Without spin or spin–orbit coupling each holds two electrons. HSE06's solid reservoirs have r²SCAN+rVV10's cells, which are scaled to its own minimum unless they hold layers, chains or molecules. In a limit that is rich in one of the host's elements, the monolayer sets the other's, and no further compound is considered. A method in which the monolayer is unstable against its elements has no such limits. Heights count from the bent sheet, and nearest atoms are in Å from the defect's middle, with z along the normal. Moments are Hirshfeld's. A small v is a vacancy.", "notes": ["The defects' structures include a slight distortion of the whole sheet.", "In HSE06 and r²SCAN+rVV10 neutral B_O is metastable, since the same atoms are lower as another defect, which is described at the end. No barrier between them was calculated, and no other neutral value is of that form.", "B_O(+2) fits the model of its charge poorly, so its correction is less sure.", "B_O(-1) is counted, in r²SCAN+rVV10 and the runs that start from it, with another shape. There: One O lies 0.80 Å along the normal and 1.12 Å sideways from a site of O, with 3 Sn at 2.07, 2.11 and 2.16 Å. From it, that site's other neighbours are 2 O at 2.77 and 2.95 Å and 1 Sn at 3.51 Å. One O lies 0.82 Å along the normal and 0.73 Å sideways from a site of O, with 3 Sn at 2.06, 2.09 and 2.11 Å. From it, that site's other neighbours are 3 O at 2.54, 2.64 and 2.93 Å and 1 Sn at 3.57 Å. One B lies 0.08 Å along the normal and 0.75 Å sideways from a site of O, with 1 O at 1.51 Å and 4 Sn at 2.40 (×2), 2.42 and 2.44 Å. From it, that site's other neighbours are 2 O at 3.09 and 3.22 Å. Of the host's atoms, these have drawn apart: O–Sn from 2.21 to 2.91 Å and O–Sn from 2.21 to 3.01 Å. The sheet bends by 0.3 Å across the cell.", "At the charge +1 the atoms ended as another defect than HSE06's, or didn't settle, in rev-vdW-DF2, so those values are left out.", "The charge +3 wasn't tried, and may be stable too.", "The charge -3 wasn't tried, and may be stable too."], "host_values": {"lattice_constants_Å": {"HSE06": [3.778], "r²SCAN+rVV10": [3.755], "rev-vdW-DF2": [3.815]}, "bonds_in_HSE06_Å": {"Sn–O": [2.22]}, "band_gap_eV": {"HSE06": 3.99, "screened hybrid": 5.62, "r²SCAN+rVV10": 3.42, "rev-vdW-DF2": 3.05, "r²SCAN+rVV10 with spin–orbit coupling": 3.41, "G₀W₀ from r²SCAN, on HSE06's structure": 5.5}, "valence_band_from_the_vacuum_eV": {"HSE06": -6.1, "screened hybrid": -7.05, "r²SCAN+rVV10": -5.85, "rev-vdW-DF2": -5.58, "r²SCAN+rVV10 with spin–orbit coupling": -5.86}, "static_screening_length_in_r²SCAN+rVV10_Å": 35.6, "carriers_trapped_by_the_perfect_sheet": {"about": "In the same cells and methods, the sheet with no defect was searched for a pair of holes or of electrons that traps itself, from joined atoms and broken bonds, and in HSE06 for a single carrier, from a few distortions. A positive depth means that they are lower trapped than in the band, and a negative one that the state is metastable. No barrier to trapping was calculated, and none of this was checked against a measurement.", "states": [{"carriers": "an electron", "structure_in_HSE06": "Of the host's atoms, these have drawn apart: O–Sn from 2.22 to 3.40 Å (×2). The sheet bends by 0.2 Å across the cell. The largest moment is 0.62 μB, on Sn.", "transition": "(0/-1)", "below_the_conduction_band_eV": {"HSE06": 0.28, "screened hybrid": 0.99}}, {"carriers": "two electrons", "structure_in_HSE06": "Of the host's atoms, these have drawn together: Sn–Sn from 3.78 to 2.96 Å. Of the host's atoms, these have drawn apart: O–Sn from 2.22 to 3.37 Å (×2) and O–Sn from 2.22 to 3.41 Å (×2). The sheet bends by 0.2 Å across the cell.", "transition": "(0/-2)", "below_the_conduction_band_eV": {"HSE06": 0.14, "screened hybrid": 0.84, "r²SCAN+rVV10": -0.21}}, {"carriers": "a hole", "structure_in_HSE06": "No bond is made or broken. The largest moment is 0.52 μB, on Sn.", "transition": "(+1/0)", "above_the_valence_band_eV": {"HSE06": 0.01, "screened hybrid": 0.78}}, {"carriers": "two holes", "structure_in_HSE06": "One O lies 0.25 Å from the sheet's middle plane, with 1 O at 1.45 Å and 2 Sn at 2.18 and 2.20 Å. A site of O is empty, and around it Sn–Sn is 3.74, 3.85, 3.89, 4.02, 4.16 and 4.33 Å, against 3.54 and 3.78 Å in the perfect sheet. Of the host's atoms, these have drawn apart: O–Sn from 2.22 to 2.68 Å and O–Sn from 2.22 to 2.90 Å. The sheet bends by 0.3 Å across the cell.", "transition": "(+2/0)", "above_the_valence_band_eV": {"HSE06": -1.02, "screened hybrid": -0.39, "r²SCAN+rVV10": -1.55}}]}, "formation_energy_eV_per_formula_unit": {"HSE06": -2.35, "r²SCAN+rVV10": -2.63, "rev-vdW-DF2": -2.62}}, "formation_energy_when_neutral_eV": {"caution": "Some of these results are doubtful; see the notes after them.", "from α-B and O₂ gas": {"HSE06": 5.47, "r²SCAN+rVV10": 6.16, "rev-vdW-DF2": 5.6}, "on the two limits": "They are lower bounds, since a guest's own compounds with the host's elements may form first, which can raise them by several eV.", "Sn-rich, with B from α-B": {"HSE06": 3.12, "r²SCAN+rVV10": 3.52, "rev-vdW-DF2": 2.98}, "O-rich, with B from α-B": {"HSE06": 5.47, "r²SCAN+rVV10": 6.16, "rev-vdW-DF2": 5.6}, "notes_on_the_results": {"caution": ["At the charge 0 the same atoms were 0.9 eV lower as another defect, in HSE06, which isn't counted."]}}, "charge_with_the_Fermi_level_at_mid_gap": {"HSE06": "+1 or 0", "screened hybrid": "+1 or 0", "r²SCAN+rVV10": "+1 or 0"}, "charges_stable_within_the_gap": {"HSE06": [2, 1, 0, -1, -2], "screened hybrid": [2, 1, 0, -1, -2]}, "charge_transition_levels": [{"transition": "(+2/+1)", "from_the_vacuum_eV": {"HSE06": -5.07, "screened hybrid": -5.13, "r²SCAN+rVV10": -5.02, "r²SCAN+rVV10 with spin–orbit coupling": -5.05}, "above_the_valence_band_eV": {"HSE06": 1.03, "screened hybrid": 1.92, "r²SCAN+rVV10": 0.84, "r²SCAN+rVV10 with spin–orbit coupling": 0.81}, "below_the_conduction_band_eV": {"HSE06": 2.96, "screened hybrid": 3.7, "r²SCAN+rVV10": 2.58, "r²SCAN+rVV10 with spin–orbit coupling": 2.6}}, {"transition": "(+1/0)", "caution": "Some of these results are doubtful; see the notes after them.", "from_the_vacuum_eV": {"HSE06": -4.04, "screened hybrid": -4.18, "r²SCAN+rVV10": -4.22, "r²SCAN+rVV10 with spin–orbit coupling": -4.23}, "above_the_valence_band_eV": {"HSE06": 2.06, "screened hybrid": 2.87, "r²SCAN+rVV10": 1.63, "r²SCAN+rVV10 with spin–orbit coupling": 1.63}, "below_the_conduction_band_eV": {"HSE06": 1.93, "screened hybrid": 2.75, "r²SCAN+rVV10": 1.79, "r²SCAN+rVV10 with spin–orbit coupling": 1.77}, "notes_on_the_results": {"caution": ["At the charge 0 the same atoms were 0.9 eV lower as another defect, in HSE06, which isn't counted."]}}, {"transition": "(0/-1)", "caution": "Some of these results are doubtful; see the notes after them.", "from_the_vacuum_eV": {"HSE06": -3.0, "screened hybrid": -3.39, "r²SCAN+rVV10": -3.23, "rev-vdW-DF2": -2.98, "r²SCAN+rVV10 with spin–orbit coupling": -3.24}, "above_the_valence_band_eV": {"HSE06": 3.1, "screened hybrid": 3.66, "r²SCAN+rVV10": 2.62, "rev-vdW-DF2": 2.6, "r²SCAN+rVV10 with spin–orbit coupling": 2.62}, "below_the_conduction_band_eV": {"HSE06": 0.89, "screened hybrid": 1.96, "r²SCAN+rVV10": 0.8, "rev-vdW-DF2": 0.44, "r²SCAN+rVV10 with spin–orbit coupling": 0.79}, "notes_on_the_results": {"caution": ["At the charge -1, r²SCAN+rVV10 has another shape or spin than HSE06, and rev-vdW-DF2 starts from that. At the charge 0 the same atoms were 0.9 eV lower as another defect, in HSE06, which isn't counted. At the charge -1 the same atoms were 0.4 eV lower as another defect, in HSE06, which isn't counted."]}}, {"transition": "(-1/-2)", "caution": "Some of these results are doubtful; see the notes after them.", "from_the_vacuum_eV": {"HSE06": -2.61, "screened hybrid": -2.96, "r²SCAN+rVV10": -2.8, "rev-vdW-DF2": -2.44, "r²SCAN+rVV10 with spin–orbit coupling": -2.82}, "above_the_valence_band_eV": {"HSE06": 3.49, "screened hybrid": 4.09, "r²SCAN+rVV10": 3.05, "rev-vdW-DF2": 3.14, "r²SCAN+rVV10 with spin–orbit coupling": 3.04}, "below_the_conduction_band_eV": {"HSE06": 0.5, "screened hybrid": 1.53, "r²SCAN+rVV10": 0.37, "rev-vdW-DF2": -0.09, "r²SCAN+rVV10 with spin–orbit coupling": 0.37}, "notes_on_the_results": {"caution": ["At the charge -1, r²SCAN+rVV10 has another shape or spin than HSE06, and rev-vdW-DF2 starts from that. At the charge -1 the same atoms were 0.4 eV lower as another defect, in HSE06, which isn't counted."]}}], "agreement_of_the_methods": "HSE06, r²SCAN+rVV10 and rev-vdW-DF2 agree on the sign of the formation energy from the elements, and span 0.69 eV, or 11% of the largest. HSE06, screened hybrid and r²SCAN+rVV10 agree on its charge at mid-gap, though a level lies close to there. From the vacuum, the 3 functionals' (+2/+1) levels span 0.11 eV, or 3% of HSE06's gap. From the vacuum, the 3 functionals' (+1/0) levels span 0.18 eV, or 5% of HSE06's gap. From the vacuum, the 4 functionals' (0/-1) levels span 0.41 eV, or 10% of HSE06's gap. From the vacuum, the 4 functionals' (-1/-2) levels span 0.52 eV, or 13% of HSE06's gap.", "states": [{"charge": 2, "method": "HSE06", "net_spin_μB": 1, "structure": "One Sn lies 0.90 Å outwards and 0.89 Å sideways from a site of Sn, with 3 O at 2.12, 2.14 and 2.25 Å and 1 B at 2.59 Å. One O lies 0.38 Å outwards and 1.29 Å sideways from a site of Sn, with 1 B at 1.36 Å and 1 Sn at 2.12 Å. One O lies 0.56 Å inwards and 1.21 Å sideways from a site of Sn, with 1 B at 1.39 Å and 2 Sn at 2.19 and 2.25 Å. One B lies 0.59 Å along the normal and 0.93 Å sideways from a site of O, with 2 O at 1.36 and 1.39 Å and 2 Sn at 2.39 and 2.59 Å. From it, that site's other neighbours are 2 Sn at 2.95 Å. A site of O is empty, and around it Sn–Sn is 3.48, 3.69 and 3.79 Å, against 3.54 and 3.78 Å in the perfect sheet. A site of O is empty, and around it Sn–Sn is 3.67, 3.83 and 3.89 Å, against 3.54 and 3.78 Å in the perfect sheet. Of the host's atoms, these have drawn apart: O–Sn from 2.22 to 2.79 Å. The sheet bends by 0.2 Å across the cell.", "largest_moments_μB": ["Sn 0.35", "Sn 0.26"], "Bader_charges_e": ["Sn +1.38", "O -1.52", "O -1.55", "B +1.27"], "one_electron_levels_in_the_gap_eV": {"HSE06": ["0.33: up, filled, 58% on Sn, 22% on O, 20% on B", "1.62: up, filled, 69% on Sn, 24% on O, 7% on B", "3.01: up, empty, 72% on Sn, 24% on O", "3.27: up, empty, 68% on Sn, 26% on O, 6% on B", "3.47: up, empty, 70% on Sn, 27% on O", "3.56: up, empty, 71% on Sn, 27% on O", "3.69: up, empty, 71% on Sn, 28% on O", "3.96: up, empty, 68% on Sn, 31% on O", "0.44: down, filled, 58% on Sn, 21% on O, 20% on B", "2.72: down, empty, 67% on Sn, 25% on O, 8% on B", "3.03: down, empty, 73% on Sn, 24% on O", "3.36: down, empty, 68% on Sn, 27% on O, 5% on B", "3.52: down, empty, 71% on Sn, 28% on O", "3.68: down, empty, 72% on Sn, 27% on O", "3.75: down, empty, 71% on Sn, 28% on O"], "r²SCAN+rVV10 with spin–orbit coupling": ["0.24: filled", "0.36: filled", "1.65: filled", "2.31: empty", "2.39 (×2): empty", "2.65: empty", "2.76: empty", "2.88: empty", "2.92 (×2): empty", "3.05: empty", "3.12: empty", "3.16: empty"]}, "charge_correction_eV": 2.95, "nearest_atoms": ["Sn -1.22 0.50 -2.15", "O 0.02 -1.15 -1.65", "O 0.42 0.90 -0.66", "B 0.68 -0.47 -0.67", "Sn -2.01 -1.66 1.00", "O -1.94 3.23 -0.18", "Sn 1.41 1.78 1.08", "O -2.32 0.09 -0.36", "O -2.05 -3.17 -0.40", "Sn 1.46 -1.79 1.16", "Sn -2.42 1.71 1.12", "Sn -0.35 3.89 -1.35", "O 1.27 3.59 0.02", "Sn 3.57 -0.10 -1.13", "O 1.32 -3.50 -0.20", "Sn -0.34 -3.69 -1.58", "O 3.26 1.69 0.11", "O 3.61 -1.90 0.05"]}, {"charge": 1, "method": "HSE06", "net_spin_μB": 0, "structure": "One Sn lies 1.03 Å outwards and 0.61 Å sideways from a site of Sn, with 3 O at 2.05, 2.15 and 2.30 Å and 1 B at 2.64 Å. One O lies 1.29 Å along the normal and 0.59 Å sideways from a site of O, with 1 B at 1.36 Å and 2 Sn at 2.15 and 2.40 Å. From it, that site's other neighbours are 2 Sn at 3.20 and 3.54 Å. One O lies 0.35 Å along the normal and 1.32 Å sideways from a site of O, with 1 B at 1.40 Å and 2 Sn at 2.19 and 2.30 Å. From it, that site's other neighbours are 2 Sn at 3.40 and 3.56 Å. One B lies 0.20 Å along the normal and 1.35 Å sideways from a site of O, with 2 O at 1.36 and 1.40 Å and 2 Sn at 2.34 and 2.64 Å. A site of O is empty, and around it Sn–Sn is 3.70, 3.73 and 3.97 Å, against 3.54 and 3.78 Å in the perfect sheet. Of the host's atoms, these have drawn together: Sn–Sn from 3.78 to 3.00 Å. Of the host's atoms, these have drawn apart: O–Sn from 2.22 to 2.70 Å, O–Sn from 2.22 to 3.27 Å, O–Sn from 2.22 to 3.36 Å and O–Sn from 2.22 to 3.73 Å. The sheet bends by 0.3 Å across the cell.", "Bader_charges_e": ["Sn +1.36", "O -1.53", "O -1.56", "B +1.33"], "one_electron_levels_in_the_gap_eV": {"HSE06": ["0.45: filled, 58% on Sn, 22% on B, 19% on O", "1.41: filled, 80% on Sn, 15% on O, 5% on B", "2.86: empty, 75% on Sn, 19% on O, 6% on B", "3.14: empty, 74% on Sn, 25% on O", "3.57: empty, 71% on Sn, 27% on O", "3.70: empty, 70% on Sn, 29% on O", "3.76: empty, 70% on Sn, 28% on O", "3.86: empty, 70% on Sn, 30% on O"], "r²SCAN+rVV10 with spin–orbit coupling": ["0.35 (×2): filled", "1.22 (×2): filled", "2.27 (×2): empty", "2.54 (×2): empty", "2.94 (×2): empty", "3.08 (×2): empty", "3.17 (×2): empty", "3.27 (×2): empty"]}, "charge_correction_eV": 0.79, "nearest_atoms": ["Sn -0.87 0.51 -2.35", "O -0.11 -1.24 -1.36", "O 0.36 0.81 -0.43", "B 0.33 -0.58 -0.26", "Sn 1.53 1.69 1.20", "O -1.86 3.43 0.08", "O -2.44 0.57 -1.03", "Sn 1.04 -1.86 1.57", "Sn -0.29 3.84 -1.20", "Sn -1.95 -2.06 1.56", "Sn -2.42 1.56 0.83", "O -2.10 -3.28 -0.17", "Sn -0.36 -3.63 -1.40", "O 1.36 3.54 0.12", "O 3.30 1.64 0.09", "O 1.29 -3.45 -0.03", "Sn 3.72 0.06 -1.34", "O 3.73 -1.71 -0.27"], "next_states_found": [{"higher_by_eV": {"HSE06": 0.06}, "net_spin_μB": 0, "structure": "One O lies 0.74 Å along the normal and 0.79 Å sideways from a site of O, with 3 Sn at 2.05, 2.10 and 2.12 Å. From it, that site's other neighbours are 1 Sn at 3.21 Å. One Sn lies 0.57 Å outwards and 1.01 Å sideways from a site of Sn, with 1 O at 2.05 Å and 1 Sn at 3.00 Å. From it, that site's other neighbours are 1 O at 3.76 Å. One Sn lies 1.20 Å outwards and 0.68 Å sideways from a site of Sn, with 3 O at 2.04, 2.15 and 2.32 Å and 1 B at 2.64 Å. One O lies 0.96 Å along the normal and 0.36 Å sideways from a site of O, with 3 Sn at 2.04, 2.10 and 2.22 Å. One O lies 0.29 Å outwards and 1.30 Å sideways from a site of Sn, with 1 B at 1.35 Å and 1 Sn at 2.15 Å. One O lies 0.53 Å along the normal and 1.26 Å sideways from a site of O, with 1 B at 1.39 Å and 2 Sn at 2.22 and 2.32 Å. From it, that site's other neighbours are 2 Sn at 3.11 and 3.16 Å. One O lies 0.21 Å along the normal and 0.95 Å sideways from a site of O, with 3 Sn at 2.05, 2.10 and 2.33 Å. From it, that site's other neighbours are 1 Sn at 3.13 Å. One B lies 0.43 Å along the normal and 1.01 Å sideways from a site of O, with 2 O at 1.35 and 1.39 Å and 2 Sn at 2.37 and 2.64 Å. From it, that site's other neighbours are 2 Sn at 2.96 and 3.04 Å. A site of O is empty, and around it Sn–Sn is 3.72 Å, against 3.54 Å in the perfect sheet. Of the host's atoms, these have drawn apart: O–Sn from 2.22 to 2.67 Å and O–Sn from 2.22 to 2.74 Å. The sheet bends by 0.3 Å across the cell."}, {"higher_by_eV": {"HSE06": 0.21}, "net_spin_μB": 0, "structure": "One O lies 0.98 Å along the normal and 0.88 Å sideways from a site of O, with 3 Sn at 2.07, 2.09 and 2.12 Å. From it, that site's other neighbours are 1 Sn at 3.47 Å. One Sn lies 1.34 Å outwards and 0.67 Å sideways from a site of Sn, with 3 O at 2.04, 2.15 and 2.28 Å and 1 B at 2.63 Å. One O lies 1.22 Å along the normal and 0.78 Å sideways from a site of O, with 3 Sn at 2.04, 2.09 and 2.20 Å. From it, that site's other neighbours are 1 Sn at 3.77 Å. One O lies 0.31 Å outwards and 1.18 Å sideways from a site of Sn, with 1 B at 1.36 Å and 1 Sn at 2.15 Å. One O lies 0.56 Å along the normal and 1.20 Å sideways from a site of O, with 1 B at 1.41 Å and 2 Sn at 2.22 and 2.28 Å. From it, that site's other neighbours are 2 Sn at 2.96 and 3.16 Å. One B lies 0.75 Å inwards and 0.87 Å sideways from a site of Sn, with 2 O at 1.36 and 1.41 Å and 2 Sn at 2.33 and 2.63 Å. A site of O is empty, and around it Sn–Sn is 3.32, 3.52 and 3.54 Å, against 3.54 and 3.78 Å in the perfect sheet. A site of O is empty, and around it Sn–Sn is 3.39, 3.73 and 3.77 Å, against 3.54 and 3.78 Å in the perfect sheet. Of the host's atoms, these have drawn apart: O–Sn from 2.22 to 2.73 Å, O–Sn from 2.22 to 2.81 Å, O–Sn from 2.22 to 3.14 Å and O–Sn from 2.22 to 3.41 Å. The sheet bends by 0.3 Å across the cell."}]}, {"charge": 0, "method": "HSE06", "net_spin_μB": 1, "structure": "One O lies 0.72 Å along the normal and 0.77 Å sideways from a site of O, with 3 Sn at 2.06 and 2.09 (×2) Å. From it, that site's other neighbours are 1 Sn at 3.23 Å. One Sn lies 0.50 Å outwards and 0.90 Å sideways from a site of Sn, with 1 O at 2.18 Å and 1 Sn at 3.05 Å. From it, that site's other neighbours are 1 O at 3.51 Å. One Sn lies 1.18 Å outwards and 0.63 Å sideways from a site of Sn, with 3 O at 2.03, 2.15 and 2.28 Å and 1 B at 2.64 Å. One O lies 1.01 Å along the normal and 0.49 Å sideways from a site of O, with 3 Sn at 2.03, 2.11 and 2.21 Å. One O lies 0.27 Å outwards and 1.34 Å sideways from a site of Sn, with 1 B at 1.36 Å and 2 Sn at 2.15 and 2.41 Å. One O lies 0.66 Å inwards and 1.11 Å sideways from a site of Sn, with 1 B at 1.41 Å and 2 Sn at 2.21 and 2.28 Å. One B lies 0.38 Å along the normal and 1.12 Å sideways from a site of O, with 2 O at 1.36 and 1.41 Å and 2 Sn at 2.35 and 2.64 Å. From it, that site's other neighbours are 2 Sn at 2.98 and 3.03 Å. A site of O is empty, and around it Sn–Sn is 3.75 Å, against 3.54 Å in the perfect sheet. A site of O is empty, and around it Sn–Sn is 3.72 (×2) and 3.79 Å, against 3.54 and 3.78 Å in the perfect sheet. Of the host's atoms, these have drawn apart: O–Sn from 2.22 to 2.69 Å. The sheet bends by 0.2 Å across the cell.", "largest_moments_μB": ["Sn 0.51", "Sn 0.12", "Sn 0.07"], "Bader_charges_e": ["O -1.35", "Sn +0.44", "Sn +1.35", "O -1.34", "O -1.54", "O -1.56", "B +1.29"], "one_electron_levels_in_the_gap_eV": {"HSE06": ["0.44: up, filled, 61% on Sn, 22% on O, 17% on B", "1.11: up, filled, 78% on Sn, 17% on O, 5% on B", "2.05: up, filled, 76% on Sn, 18% on O, 6% on B", "3.18: up, empty, 73% on Sn, 25% on O", "3.48: up, empty, 71% on Sn, 26% on O", "3.53: up, empty, 74% on Sn, 22% on O, 5% on B", "3.76: up, empty, 71% on Sn, 29% on O", "3.89: up, empty, 70% on Sn, 29% on O", "0.52: down, filled, 61% on Sn, 21% on O, 19% on B", "1.24: down, filled, 78% on Sn, 17% on O, 5% on B", "3.09: down, empty, 73% on Sn, 21% on O, 5% on B", "3.25: down, empty, 74% on Sn, 24% on O", "3.51: down, empty, 71% on Sn, 26% on O", "3.68: down, empty, 74% on Sn, 22% on O", "3.79: down, empty, 71% on Sn, 28% on O", "3.90: down, empty, 70% on Sn, 29% on O"], "r²SCAN+rVV10 with spin–orbit coupling": ["0.36: filled", "0.42: filled", "0.94: filled", "1.03: filled", "1.78: filled", "2.49: empty", "2.55: empty", "2.66: empty", "2.90: empty", "2.94: empty", "3.03: empty", "3.14: empty", "3.20: empty", "3.23: empty", "3.31 (×2): empty"]}, "nearest_atoms": ["O 4.17 -1.50 -0.76", "Sn -1.35 -1.36 1.57", "Sn -0.81 1.01 -2.43", "O -2.37 1.03 -1.14", "O 0.09 -0.71 -1.48", "O 0.38 1.39 -0.53", "B 0.56 0.00 -0.42", "Sn -2.32 1.92 0.77", "O -1.74 -2.73 -0.07", "Sn 3.48 0.42 -1.08", "Sn 5.35 -1.53 0.97", "Sn 3.52 -3.41 -1.34", "Sn 1.43 2.38 1.15", "Sn 1.68 -1.18 1.27", "Sn -4.52 0.59 -1.42", "O 1.06 4.15 0.07", "Sn -0.11 -3.10 -1.41", "O -2.14 3.92 -0.12", "Sn -0.49 4.39 -1.32", "O 1.66 -2.95 -0.13", "O -4.36 -1.13 -0.21", "O 5.43 -3.55 0.01", "O -4.33 2.23 0.09", "O 5.33 0.78 0.01", "O 3.33 2.71 0.33", "O 7.17 -1.40 -0.19", "Sn -3.86 -2.91 -1.21", "Sn -2.01 -4.71 1.21"], "next_states_found": [{"higher_by_eV": {"HSE06": 0.28}, "net_spin_μB": 1, "structure": "One O lies 0.33 Å along the normal and 0.86 Å sideways from a site of O, with 3 Sn at 2.08 (×2) and 2.13 Å. From it, that site's other neighbours are 1 Sn at 3.40 Å. One O lies 1.00 Å along the normal and 0.90 Å sideways from a site of O, with 3 Sn at 2.07, 2.09 and 2.11 Å. From it, that site's other neighbours are 1 Sn at 3.52 Å. One Sn lies 1.28 Å outwards and 0.65 Å sideways from a site of Sn, with 3 O at 2.03, 2.16 and 2.25 Å and 1 B at 2.63 Å. One O lies 1.16 Å along the normal and 0.72 Å sideways from a site of O, with 3 Sn at 2.03, 2.12 and 2.20 Å. From it, that site's other neighbours are 1 Sn at 3.59 Å. One O lies 0.26 Å outwards and 1.24 Å sideways from a site of Sn, with 1 B at 1.37 Å and 2 Sn at 2.16 and 2.34 Å. One O lies 0.60 Å inwards and 1.15 Å sideways from a site of Sn, with 1 B at 1.41 Å and 2 Sn at 2.23 and 2.25 Å. One B lies 0.79 Å inwards and 0.88 Å sideways from a site of Sn, with 2 O at 1.37 and 1.41 Å and 2 Sn at 2.31 and 2.63 Å. A site of O is empty, and around it Sn–Sn is 3.21 and 3.44 (×2) Å, against 3.54 and 3.78 Å in the perfect sheet. A site of O is empty, and around it Sn–Sn is 3.67, 3.77 and 3.84 Å, against 3.54 and 3.78 Å in the perfect sheet. A site of O is empty, and around it Sn–Sn is 3.70, 3.73 and 3.77 Å, against 3.54 and 3.78 Å in the perfect sheet. Of the host's atoms, these have drawn apart: O–Sn from 2.22 to 2.77 Å and O–Sn from 2.22 to 3.06 Å. The sheet bends by 0.2 Å across the cell."}, {"higher_by_eV": {"HSE06": 0.42}, "net_spin_μB": 1, "structure": "One O lies 0.75 Å along the normal and 1.06 Å sideways from a site of O, with 3 Sn at 2.07, 2.11 and 2.14 Å. From it, that site's other neighbours are 1 Sn at 3.56 Å. One O lies 0.20 Å along the normal and 1.05 Å sideways from a site of O, with 1 B at 1.40 Å and 1 Sn at 2.08 Å. From it, that site's other neighbours are 3 Sn at 2.64, 2.88 and 2.96 Å. One O lies 0.82 Å along the normal and 0.78 Å sideways from a site of O, with 3 Sn at 2.06, 2.09 and 2.11 Å. From it, that site's other neighbours are 1 Sn at 3.63 Å. One B lies 0.15 Å along the normal and 0.48 Å sideways from a site of O, with 1 O at 1.40 Å and 3 Sn at 2.33, 2.42 and 2.48 Å. From it, that site's other neighbours are 1 Sn at 2.73 Å. Of the host's atoms, these have drawn apart: O–Sn from 2.22 to 2.68 Å and O–Sn from 2.22 to 2.78 Å. The sheet bends by 0.3 Å across the cell."}]}, {"charge": -1, "method": "HSE06", "net_spin_μB": 0, "structure": "One Sn lies 0.10 Å outwards and 0.92 Å sideways from a site of Sn, with 2 O at 2.12 and 2.24 Å, 1 B at 2.46 Å and 1 Sn at 3.29 Å. From it, that site's other neighbours are 1 O at 3.21 Å. One Sn lies 0.33 Å outwards and 0.91 Å sideways from a site of Sn, with 2 O at 2.13 and 2.27 Å, 1 B at 2.45 Å and 1 Sn at 3.29 Å. From it, that site's other neighbours are 1 O at 3.59 Å. One O lies 0.32 Å along the normal and 1.09 Å sideways from a site of O, with 3 Sn at 2.12 (×2) and 2.14 Å. From it, that site's other neighbours are 1 Sn at 3.46 Å. One O lies 0.89 Å along the normal and 0.63 Å sideways from a site of O, with 3 Sn at 2.08, 2.10 and 2.12 Å. From it, that site's other neighbours are 1 Sn at 3.26 Å. One B lies 0.07 Å along the normal and 1.28 Å sideways from a site of O, with 1 O at 1.47 Å and 4 Sn at 2.35 (×2) and 2.46 (×2) Å. Of the host's atoms, these have drawn apart: O–Sn from 2.22 to 2.73 Å, O–Sn from 2.22 to 2.88 Å and O–Sn from 2.22 to 3.11 Å. The sheet bends by 0.4 Å across the cell.", "Bader_charges_e": ["Sn +0.94", "Sn +0.91", "O -1.34", "O -1.35", "B -0.24"], "one_electron_levels_in_the_gap_eV": {"HSE06": ["0.06: filled, 60% on Sn, 40% on O", "0.17: filled, 60% on Sn, 40% on O", "1.08: filled, 53% on Sn, 27% on B, 20% on O", "1.81: filled, 62% on Sn, 23% on B, 15% on O", "3.48: empty, 74% on Sn, 23% on O", "3.59: empty, 71% on Sn, 28% on O", "3.70: empty, 71% on Sn, 26% on O", "3.82: empty, 71% on Sn, 27% on O"], "r²SCAN+rVV10 with spin–orbit coupling": ["0.15 (×2): filled", "1.07 (×2): filled", "1.75 (×2): filled", "2.91 (×2): empty", "3.07 (×2): empty", "3.30 (×2): empty"]}, "charge_correction_eV": 0.72, "nearest_atoms": ["Sn -2.30 -0.25 1.12", "Sn -0.57 1.47 -1.41", "O -0.74 -0.35 -0.31", "O 3.92 -1.62 1.01", "B -2.61 1.85 -0.12", "O -3.59 2.95 -0.01", "Sn -0.07 -2.18 -1.17", "Sn 3.72 -2.62 -0.81", "O 1.54 -2.48 0.22", "Sn 2.05 -0.97 1.64", "Sn 5.95 -1.11 1.32", "Sn 3.81 0.84 -1.13", "O -3.81 -1.12 -0.29", "O 0.47 2.81 0.10", "O 2.42 0.68 0.41", "O 5.63 0.58 0.00", "Sn -3.91 0.58 -1.62", "Sn -1.26 3.01 1.41", "O -1.77 -3.08 -0.30", "O 5.94 -2.86 -0.05", "O 3.68 -4.52 0.05", "O -5.59 0.99 -0.31", "O -1.49 4.76 0.15", "Sn -3.42 4.77 -1.09", "Sn -5.53 2.76 0.98"], "next_states_found": [{"higher_by_eV": {"HSE06": 0.1}, "net_spin_μB": 0, "structure": "One O lies 0.77 Å along the normal and 1.11 Å sideways from a site of O, with 3 Sn at 2.07, 2.11 and 2.16 Å. From it, that site's other neighbours are 1 Sn at 3.51 Å. One O lies 0.81 Å along the normal and 0.77 Å sideways from a site of O, with 3 Sn at 2.06, 2.08 and 2.11 Å. From it, that site's other neighbours are 1 Sn at 3.58 Å. One B lies 0.07 Å along the normal and 0.76 Å sideways from a site of O, with 1 O at 1.50 Å and 4 Sn at 2.40 (×2) and 2.42 (×2) Å. Of the host's atoms, these have drawn apart: O–Sn from 2.22 to 2.74 Å, O–Sn from 2.22 to 2.95 Å and O–Sn from 2.22 to 3.11 Å. The sheet bends by 0.3 Å across the cell."}, {"higher_by_eV": {"HSE06": 0.28}, "net_spin_μB": 0, "structure": "One O lies 0.63 Å along the normal and 0.67 Å sideways from a site of O, with 3 Sn at 2.08 (×2) and 2.12 Å. From it, that site's other neighbours are 1 Sn at 3.12 Å. One B lies on a site of O, with 4 Sn at 2.29 Å. Those two sites are 2.67 Å apart, in one plane of atoms. Of the host's atoms, these have drawn apart: O–Sn from 2.22 to 2.92 Å, O–Sn from 2.22 to 2.97 Å and O–Sn from 2.22 to 3.06 Å."}]}, {"charge": -2, "method": "HSE06", "net_spin_μB": 1, "structure": "One O lies 0.73 Å along the normal and 0.67 Å sideways from a site of O, with 3 Sn at 2.08 and 2.10 (×2) Å. From it, that site's other neighbours are 1 Sn at 3.23 Å. One O lies 0.72 Å along the normal and 0.67 Å sideways from a site of O, with 3 Sn at 2.08 and 2.10 (×2) Å. From it, that site's other neighbours are 1 Sn at 3.21 Å. One O lies 0.73 Å along the normal and 0.68 Å sideways from a site of O, with 3 Sn at 2.08 and 2.10 (×2) Å. From it, that site's other neighbours are 1 Sn at 3.23 Å. One O lies 0.73 Å along the normal and 0.68 Å sideways from a site of O, with 3 Sn at 2.08 and 2.10 (×2) Å. From it, that site's other neighbours are 1 Sn at 3.24 Å. One B lies on a site of O, with 4 Sn at 2.29 Å.", "largest_moments_μB": ["B 0.24", "Sn 0.14", "Sn 0.14", "Sn 0.14", "Sn 0.14"], "Bader_charges_e": ["O -1.35", "O -1.35", "O -1.35", "O -1.35", "B -1.11"], "one_electron_levels_in_the_gap_eV": {"HSE06": ["0.05 (×3): up, filled, 61% on Sn, 39% on O", "0.41: up, filled, 66% on Sn, 28% on O, 5% on B", "1.23 (×2): up, filled, 56% on Sn, 28% on B, 16% on O", "1.74: up, filled, 58% on Sn, 27% on B, 15% on O", "3.78: up, empty, 73% on Sn, 25% on O", "3.97 (×2): up, empty, 71% on Sn, 28% on O", "0.06 (×3): down, filled, 61% on Sn, 39% on O", "0.57: down, filled, 68% on Sn, 24% on O, 8% on B", "1.48 (×2): down, filled, 56% on Sn, 28% on B, 15% on O", "2.76: down, empty, 60% on Sn, 25% on B, 15% on O", "3.81: down, empty, 73% on Sn, 25% on O"], "r²SCAN+rVV10 with spin–orbit coupling": ["0.06 (×4): filled", "0.10 (×2): filled", "0.43: filled", "0.54: filled", "1.21: filled", "1.24: filled", "1.37: filled", "1.40: filled", "1.63: filled", "2.34: empty", "3.29 (×2): empty"]}, "charge_correction_eV": 2.94, "nearest_atoms": ["O 2.20 -2.25 0.74", "O 2.88 2.20 -0.73", "O -2.25 -1.57 -0.75", "O -1.57 2.88 0.75", "B 0.31 0.31 -0.01", "Sn 2.08 -3.37 -1.00", "Sn -1.45 4.01 -0.99", "Sn -3.38 -1.45 1.00", "Sn 4.01 2.08 1.01", "Sn 2.43 4.18 -1.25", "Sn 4.18 -1.79 1.26", "Sn -3.55 2.42 1.27", "Sn -1.79 -3.55 -1.26", "Sn 2.22 0.27 -1.27", "Sn 0.27 -1.59 1.27", "Sn 0.37 2.22 1.27", "Sn -1.59 0.36 -1.28", "O -0.08 -3.40 0.00", "O 4.03 -0.08 0.00", "O -3.40 0.71 0.00", "O 0.71 4.03 0.00", "O 4.19 4.21 0.15", "O -3.56 -3.59 0.14", "O 4.22 -3.56 -0.14", "O -3.59 4.19 -0.13", "O -5.25 -1.40 -0.03", "O 2.03 -5.25 0.03", "O -1.40 5.88 0.04", "O 5.89 2.03 -0.03"]}], "lowest_neutral_shapes_of_the_search": [{"method": "r²SCAN+rVV10, roughly, in the small cell", "above_the_lowest_eV": 0.0, "net_spin_μB": 1, "structure": "One O lies 0.77 Å along the normal and 1.08 Å sideways from a site of O, with 3 Sn at 2.07, 2.11 and 2.15 Å. From it, that site's other neighbours are 2 O at 2.81 and 3.04 Å and 1 Sn at 3.57 Å. One O lies 0.17 Å along the normal and 0.99 Å sideways from a site of O, with 1 B at 1.42 Å and 1 Sn at 2.09 Å. From it, that site's other neighbours are 3 Sn at 2.65, 2.76 and 2.93 Å and 3 O at 2.76, 2.84 and 3.11 Å. One O lies 0.86 Å along the normal and 0.72 Å sideways from a site of O, with 3 Sn at 2.06, 2.09 and 2.11 Å. From it, that site's other neighbours are 3 O at 2.54, 2.63 and 2.93 Å and 1 Sn at 3.66 Å. One B lies 0.19 Å along the normal and 0.52 Å sideways from a site of O, with 1 O at 1.42 Å and 3 Sn at 2.34, 2.41 and 2.48 Å. From it, that site's other neighbours are 1 Sn at 2.75 Å and 2 O at 3.13 and 3.23 Å. Of the host's atoms, these have drawn apart: O–Sn from 2.21 to 2.72 Å. The sheet bends by 0.3 Å across the cell."}, {"method": "r²SCAN+rVV10, roughly, in the small cell", "above_the_lowest_eV": 0.03, "net_spin_μB": 1, "structure": "One O lies 0.70 Å along the normal and 0.64 Å sideways from a site of O, with 3 Sn at 2.09 Å. From it, that site's other neighbours are 3 O at 2.52, 2.65 and 2.95 Å and 1 Sn at 3.29 Å. One Sn lies 1.20 Å outwards and 0.64 Å sideways from a site of Sn, with 3 O at 2.03, 2.16 and 2.26 Å and 1 B at 2.65 Å. One O lies 1.14 Å along the normal and 0.57 Å sideways from a site of O, with 3 Sn at 2.03 and 2.16 (×2) Å. From it, that site's other neighbours are 2 O at 2.55 and 3.03 Å and 1 Sn at 3.48 Å. One O lies 0.16 Å outwards and 1.30 Å sideways from a site of Sn, with 1 B at 1.37 Å and 2 Sn at 2.16 and 2.32 Å. One O lies 0.38 Å along the normal and 1.14 Å sideways from a site of O, with 1 B at 1.42 Å and 2 Sn at 2.26 and 2.30 Å. From it, that site's other neighbours are 2 Sn at 2.68 and 3.14 Å and 2 O at 2.92 and 3.37 Å. One B lies 0.93 Å inwards and 0.84 Å sideways from a site of Sn, with 2 O at 1.37 and 1.42 Å and 2 Sn at 2.30 and 2.65 Å. A site of O is empty, and around it O–Sn is 2.13 and 2.69 Å, against 2.21 Å in the perfect sheet. A site of O is empty, and around it O–Sn is 2.14, 2.19 (×2) and 2.30 Å, against 2.21 Å in the perfect sheet. Of the host's atoms, these have drawn apart: O–Sn from 2.21 to 2.69 Å. The sheet bends by 0.3 Å across the cell."}, {"method": "r²SCAN+rVV10, roughly, in the small cell", "above_the_lowest_eV": 0.19, "net_spin_μB": 1, "structure": "One B lies 0.44 Å along the normal and 1.39 Å sideways from a site of O, with 1 O at 1.43 Å and 3 Sn at 2.31, 2.40 and 2.47 Å. From it, that site's other neighbours are 3 O at 3.19, 3.22 and 3.30 Å and 1 Sn at 3.42 Å. Of the host's atoms, these have drawn apart: O–Sn from 2.21 to 2.83 Å and O–Sn from 2.21 to 2.89 Å (×2). The sheet bends by 0.2 Å across the cell."}, {"method": "r²SCAN+rVV10, roughly, in the small cell", "above_the_lowest_eV": 0.23, "net_spin_μB": 1, "structure": "One B lies 0.15 Å along the normal and 1.24 Å sideways from a site of O, with 1 O at 1.45 Å and 3 Sn at 2.34, 2.38 and 2.52 Å. From it, that site's other neighbours are 1 Sn at 2.85 Å and 3 O at 3.06, 3.20 and 3.24 Å. Of the host's atoms, these have drawn apart: O–Sn from 2.21 to 2.78 Å and O–Sn from 2.21 to 2.94 Å. The sheet bends by 0.2 Å across the cell."}], "the_same_neutral_atoms_as_another_defect": {"lower_by_eV": {"HSE06": 0.88, "r²SCAN+rVV10": 0.82}, "method": "HSE06", "net_spin_μB": 1, "structure": "One Sn lies 0.36 Å outwards and 1.33 Å sideways from a site of Sn, with 1 O at 2.18 Å, 1 B at 2.27 Å and 3 Sn at 3.02, 3.15 and 3.32 Å. From it, that site's other neighbours are 2 O at 3.19 Å. One O lies 0.57 Å along the normal and 0.92 Å sideways from a site of O, with 3 Sn at 2.08 (×2) and 2.18 Å. From it, that site's other neighbours are 1 Sn at 3.42 Å. One O lies 0.53 Å along the normal and 0.89 Å sideways from a site of O, with 3 Sn at 2.08 and 2.12 (×2) Å. From it, that site's other neighbours are 1 Sn at 3.49 Å. One O lies 0.84 Å along the normal and 0.75 Å sideways from a site of O, with 3 Sn at 2.08 (×2) and 2.12 Å. From it, that site's other neighbours are 1 Sn at 3.46 Å. One B lies 0.59 Å inwards and 0.67 Å sideways from a site of Sn, with 2 O at 1.35 and 1.37 Å and 1 Sn at 2.27 Å. Around a taken site of Sn, O–O has closed from 2.67 to 2.34 Å. A site of O is empty, and around it Sn–Sn is 3.10, 3.45 and 3.54 Å, against 3.54 and 3.78 Å in the perfect sheet. Of the host's atoms, these have drawn together: Sn–Sn from 3.54 to 3.10 Å. Of the host's atoms, these have drawn apart: O–Sn from 2.22 to 2.82 Å, O–Sn from 2.22 to 3.03 Å, O–Sn from 2.22 to 3.04 Å and O–Sn from 2.22 to 3.16 Å. The sheet bends by 0.4 Å across the cell."}, "run_times": ["r²SCAN+rVV10 single point in our DFT code (64 atoms): 26 s on 4 vCPUs (AMD EPYC).", "r²SCAN+rVV10 rough relaxations of the search, up to eight in turn, in our DFT code, 20 runs (64 atoms): 99 to 2,944 s each on 4 vCPUs (AMD EPYC 9755).", "relaxations with a learned potential, and not DFT (64 atoms): 14 s on one shared H100.", "r²SCAN+rVV10 single point in our DFT code, 7 runs (100 atoms): 32 to 200 s each on 16 vCPUs (AMD EPYC, AMD EPYC 9755).", "r²SCAN+rVV10 relaxation in our DFT code, 23 runs (100 atoms): 165 to 1,098 s each on 16 vCPUs (AMD EPYC 9755).", "HSE06 single point in our DFT code (100 atoms): 16 s on one H200.", "HSE06 relaxation in our DFT code, 26 runs (100 atoms): 13 to 80 s each on one H100.", "r²SCAN+rVV10 search for a lower electronic state in our DFT code, 9 runs (100 atoms): 231 to 460 s each on 16 vCPUs (AMD EPYC 9755).", "HSE06 search for a lower electronic state in our DFT code, 8 runs (100 atoms): 32 to 45 s each on one H100.", "screened hybrid single point in our DFT code (100 atoms): 31 s on one H200.", "screened hybrid single point with a search for a lower electronic state in our DFT code, 5 runs (100 atoms): 44 to 102 s each on one H100.", "rev-vdW-DF2 single point in our DFT code (100 atoms): 28 s on 16 vCPUs (AMD EPYC).", "rev-vdW-DF2 relaxation with a search for a lower electronic state in our DFT code, 5 runs (100 atoms): 145 to 550 s each on 16 vCPUs (AMD EPYC 9755).", "r²SCAN+rVV10 spin–orbit single point in our DFT code (100 atoms): 14 s on one H100.", "r²SCAN+rVV10 spin–orbit single point with a search for a lower electronic state in our DFT code, 5 runs (100 atoms): 11 to 32 s each on one H100."]}